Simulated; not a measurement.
{"formula": "Y2PtGa10", "space_group": "I4/mmm", "property": "relaxed structure and formation energy", "method": {"name": "r²SCAN", "program": "dft", "known_error": "On alloys and other crystals with few anions or none in our tests, it missed measured formation enthalpies by 0.05 eV per atom and volumes by 1.5% on average. Its competing phases and elements may have used any of our builds. Put on one zero, their energies agreed within 0.13 meV per atom in nine of ten, but about one magnetic run in fifty ended in another state."}, "notes": ["A learned potential took the relaxation's first steps, and DFT finished it. No distortion of lower symmetry was looked for, except any that an order of spins or orbitals brings, so the crystal may be unstable against one.", "The values with spin–orbit coupling rest on a further run, with no atom moved. All the others leave it out.", "The hull is built from a list of measured and predicted phases of these elements, in the same method. Most of those were relaxed by a learned potential and then loosely by DFT, which in a few left the potential's cell as it was.", "In our tests the cohesive energies of 22 transition metals missed by 0.4 eV per atom on average, and a compound carries its elements' errors in proportion.", "The states at the Fermi level are averaged over about 0.1 eV.", "A label such as Ga1 counts that element's sites, in the structure's order.", "The formation energy is relative to hcp Y (ferromagnetic in r²SCAN, unlike the real metal; the moments lower that metal by about 40 meV per Y atom), fcc Pt and α-Ga.", "Our list of phases has no other structure of this formula, so none was compared."], "values": {"formation_energy_eV_per_atom": -0.488, "energy_above_hull_meV_per_atom": 33, "cohesive_energy_eV_per_atom": 3.74, "band_gap_eV": 0.0, "states_at_fermi_level_per_eV_per_atom": 0.21, "unenhanced_sommerfeld_coefficient_mJ_per_K2_per_mol_of_atoms": 0.48, "density_g_per_cm3": 7.25, "volume_Å3_per_atom": 18.84, "magnetic_order": "none", "formation_energy_with_spin_orbit_eV_per_atom": -0.486, "band_gap_with_spin_orbit_eV": 0.0, "states_at_fermi_level_with_spin_orbit_per_eV_per_atom": 0.21, "dimensions_of_bonding": 3, "is_polar": false, "nearest_neighbours_Å": {"Ga–Ga": 2.38, "Pt–Ga": 2.55, "Y–Ga": 3.16}, "neighbours": {"Y": "16 Ga at 3.16 to 3.61 Å", "Pt": "8 Ga at 2.55 Å [cube]", "Ga1": "8 Ga (4 at 2.57 and 4 at 3.05 Å) and 4 Y at 3.61 Å [distorted cuboctahedron]", "Ga2": "5 Ga (1 at 2.38 and 4 at 2.57 Å) and 4 Y at 3.40 Å", "Ga3": "5 Ga (1 at 2.38 and 4 at 2.59 Å) and 4 Y at 3.18 Å", "Ga4": "2 Pt at 2.55 Å, 7 Ga (2 at 2.59, 1 at 2.72 and 4 at 3.05 Å) and 2 Y at 3.16 Å"}, "shortest_distances_of_other_pairs_Å": {"Y–Pt": 3.67}, "lowest_mixture_of_other_formulas": [{"formula": "Y4Pt3Ga16", "space_group": "P4/mmm", "share_of_atoms": 0.59, "formation_energy_eV_per_atom": -0.674, "structure_is_from": "Alexandria"}, {"formula": "YGa6", "space_group": "P4/nbm", "share_of_atoms": 0.359, "formation_energy_eV_per_atom": -0.345, "structure_is_from": "the Materials Project"}, {"formula": "Ga", "share_of_atoms": 0.051}], "energy_above_that_mixture_meV_per_atom": 33}, "structure": {"cell": {"a": 4.319, "c": 26.267}, "sites": [["Y", "4e", 0, 0, 0.1398], ["Pt", "2a", 0, 0, 0], ["Ga", "4d", 0, 0.5, 0.25], ["Ga", "4e", 0, 0, 0.3032], ["Ga", "4e", 0, 0, 0.3939], ["Ga", "8g", 0, 0.5, 0.0519]], "relaxed_in": "r²SCAN", "before_relaxation": {"source": "a guess, made by putting other elements into a known structure and scaling its cell", "space_group": "I4/mmm", "cell": {"a": 4.285, "c": 25.657}, "sites": [["Y", "4e", 0, 0, 0.1454], ["Pt", "2a", 0, 0, 0], ["Ga", "4d", 0, 0.5, 0.25], ["Ga", "4e", 0, 0, 0.3026], ["Ga", "4e", 0, 0, 0.3956], ["Ga", "8g", 0, 0.5, 0.0495]]}}, "notes_on_the_results": {"notes": ["No moments survive from a start with parallel spins."]}, "run_times": {"relaxation_and_ground_state": ["The learned potential PET-MAD, first guess at the structure, which DFT may not use (13 atoms): 13 s on 4 vCPUs (AMD EPYC).", "r²SCAN single point, 4 runs (13 atoms): from 9 s (49 k-points, spin-polarised) to 24 s (400 k-points) on 4 vCPUs (Intel Xeon), summing to 59 s.", "r²SCAN relaxation (13 atoms, 144 k-points, 6 steps): 7 s on 16 vCPUs (AMD EPYC).", "r²SCAN single point with band energies (13 atoms, 243 k-points, bands at 127 k-points): 19 s on 16 vCPUs (Intel Xeon).", "r²SCAN single point with density of states (13 atoms, 147 k-points, 1,176-point k-mesh for the density of states): 26 s on 16 vCPUs (Intel Xeon).", "r²SCAN+SOC single point with density of states (13 atoms, 147 k-points, 1,176-point k-mesh for the density of states): 80 s on 16 vCPUs (Intel Xeon).", "Together these used 40 vCPU-minutes."]}}